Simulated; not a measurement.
{"material": "amorphous Al₀.₉Ti₀.₁O₁.₅₅ on 4H-SiC", "family": "amorphous insulators on GaN and silicon carbide", "design": {"channel": "4H-SiC", "host": "Al", "guest": "Ti", "share": 0.1, "nitrogen": 0}, "what": "one cell of amorphous Al₀.₉Ti₀.₁O₁.₅₅", "formula": "Al44Ti5O76", "method": "Quenched from the melt with the learned potential PET-MAD, which also gave the vibrations, and relaxed with its cell in r²SCAN (our DFT code). The gap with vibrations is from one snapshot, so its difference from the gap at rest is noisy. A gap is at Γ. It passes over one filled level for every 20 anions, and up to as many empty ones that are spread over fewer than ten atoms. Our DFT code is version 0.2.0, and VASP is version 6.6.1, in our patched build r10. PET-MAD gives forces in two ways, as the gradient of its energy and by a quicker direct prediction, which needn't agree with it. This cell was quenched with the gradient, and the glasses in the method's own check against measurements with the direct forces. The optical permittivity is from r²SCAN in VASP.", "check_against_measurements": {"summary": "Barriers for holes were compared with 18 photoemission values from three groups, mostly of simple oxides on GaN. A change of insulator within one group's values was 0.63 eV off, against 1.03 eV for predicting no change, but among the metal oxides alone it was hardly better than predicting no change. Barriers for electrons failed the same check (1.6 eV off, no better than no change), and oxynitrides, the interface's own dipole and the other properties are unchecked.", "properties": {"barrier for holes": {"bar": "missed, with an error in a change of 0.63 eV, where 0.5 was allowed and predicting no change gives 1.03", "least_change_taken_as_resolved": "0.65 eV"}}, "failed": {"barrier for electrons": "an error in a change of 1.63 eV, against a bar of 0.50 and 1.60 for predicting no change"}}, "known_limit": "Against 12 measured cases on GaN and SiC, ten of this method's conduction edges were within about 0.8 eV, as often high as low. MgO's was about 3 eV too low, and that of an oxide of Al and Ti 1.5 eV too high. So a change in the barrier for electrons between insulators was no better than predicting none.", "caveats": ["By our own rule, a cell is partly crystallised if its cations' strongest Bragg peak is over half a perfect crystal's. Glassy ones have 0.15 to 0.4 of it, and some lie between.", "The hybrid's gaps of these glasses can miss those of real films by about 2 eV either way. Silica's is 9.9 eV against a measured 8.9 (Afanas'ev and Stesmans, 2000), and MgO's barriers on GaN are 2.3 eV for holes and 0.1 for electrons, against a measured 1.2 and 2.8 (Supardan and colleagues, 2019)."], "quench_ps": 14.1, "partly_crystallised": false, "density_g_cm3": 3.015, "optical_permittivity_zz": 2.856, "gap_ev": {"r2scan": 3.887, "hse06": 5.249, "dielectric_dependent_pbe0": 7.101, "dielectric_dependent_pbe0_with_vibrations": 6.746}, "cations": {"Al": {"anions_around": 4.477, "median_bond_angstrom": 1.808}, "Ti": {"anions_around": 5.2, "median_bond_angstrom": 1.931}}, "largest_force_left_ev_angstrom": 0.015, "structure_from_learned_potential": {"lattice_angstrom": [[11.35, 0.0, 0.0], [0.0, 11.35, 0.0], [0.0, 0.0, 11.35]], "sites_fractional": [["O", 0.6194, 0.7312, 0.4846], ["O", 0.0628, 0.1853, 0.7025], ["O", 0.8875, 0.8335, 0.9758], ["O", 0.487, 0.0921, 0.9884], ["O", 0.5033, 0.415, 0.2419], ["O", 0.6714, 0.0243, 0.1609], ["O", 0.0268, 0.858, 0.2876], ["Al", 0.078, 0.5348, 0.3401], ["O", 0.5215, 0.2806, 0.4498], ["O", 0.6883, 0.9244, 0.5931], ["O", 0.6845, 0.6116, 0.7068], ["O", 0.809, 0.8525, 0.3616], ["O", 0.324, 0.655, 0.61], ["O", 0.4999, 0.2603, 0.8118], ["Al", 0.8023, 0.8753, 0.6846], ["O", 0.1039, 0.228, 0.4242], ["Al", 0.977, 0.0597, 0.6116], ["Al", 0.7834, 0.3404, 0.9582], ["Ti", 0.9405, 0.2473, 0.4018], ["Al", 0.6362, 0.0706, 0.5764], ["O", 0.9046, 0.6033, 0.8038], ["Al", 0.3733, 0.5166, 0.6762], ["Al", 0.3943, 0.2033, 0.9237], ["Al", 0.623, 0.1291, 0.0555], ["Al", 0.5311, 0.3765, 0.092], ["Ti", 0.5081, 0.808, 0.1809], ["Al", 0.7971, 0.5054, 0.7424], ["O", 0.4296, 0.631, 0.3795], ["O", 0.4072, 0.3676, 0.6234], ["Al", 0.6236, 0.6597, 0.0433], ["Al", 0.1696, 0.8544, 0.6843], ["Al", 0.2939, 0.6645, 0.3037], ["O", 0.6485, 0.3832, 0.6371], ["O", 0.7677, 0.6245, 0.0022], ["Al", 0.6017, 0.73, 0.7746], ["Ti", 0.4605, 0.2571, 0.3096], ["Al", 0.5766, 0.0453, 0.2876], ["O", 0.2528, 0.809, 0.3428], ["O", 0.2934, 0.9476, 0.7016], ["O", 0.1408, 0.7947, 0.5437], ["Al", 0.8487, 0.5595, 0.1194], ["O", 0.5368, 0.5181, 0.0312], ["Al", 0.4052, 0.2135, 0.6793], ["O", 0.2944, 0.6439, 0.9674], ["Ti", 0.2445, 0.1663, 0.4194], ["O", 0.7355, 0.805, 0.808], ["Al", 0.7851, 0.1074, 0.8136], ["O", 0.8752, 0.3792, 0.6819], ["O", 0.4922, 0.0758, 0.6371], ["O", 0.2815, 0.1632, 0.578], ["Al", 0.8066, 0.4674, 0.3893], ["Al", 0.535, 0.4101, 0.5303], ["O", 0.2055, 0.5653, 0.422], ["Al", 0.2622, 0.2683, 0.1184], ["Al", 0.3643, 0.0082, 0.048], ["O", 0.0476, 0.3995, 0.8459], ["O", 0.9844, 0.6513, 0.4046], ["O", 0.7112, 0.4268, 0.852], ["O", 0.905, 0.1359, 0.3022], ["Al", 0.9129, 0.9791, 0.3186], ["O", 0.8639, 0.2344, 0.8688], ["O", 0.3028, 0.1731, 0.7982], ["Al", 0.9764, 0.2924, 0.7648], ["Al", 0.9136, 0.7493, 0.3104], ["O", 0.3801, 0.7115, 0.1724], ["O", 0.3942, 0.3216, 0.0369], ["O", 0.9713, 0.422, 0.3565], ["O", 0.5066, 0.5593, 0.5832], ["Al", 0.6713, 0.8732, 0.4376], ["Al", 0.1225, 0.8867, 0.4126], ["O", 0.8962, 0.1808, 0.5498], ["O", 0.4287, 0.0874, 0.3605], ["O", 0.461, 0.5007, 0.8062], ["O", 0.0898, 0.9823, 0.6855], ["O", 0.7283, 0.0538, 0.9492], ["Al", 0.76, 0.9325, 0.0608], ["O", 0.1698, 0.5892, 0.2178], ["O", 0.4031, 0.947, 0.186], ["Al", 0.9844, 0.8286, 0.101], ["O", 0.8169, 0.558, 0.5275], ["Al", 0.4338, 0.5835, 0.9331], ["O", 0.4992, 0.7944, 0.6825], ["O", 0.6349, 0.8233, 0.0673], ["Al", 0.359, 0.9355, 0.3535], ["O", 0.7097, 0.1656, 0.6799], ["O", 0.6572, 0.2881, 0.0347], ["O", 0.2753, 0.1351, 0.0421], ["Al", 0.2003, 0.0961, 0.7067], ["O", 0.3284, 0.9029, 0.9476], ["Al", 0.5476, 0.5563, 0.3041], ["O", 0.2965, 0.2632, 0.277], ["O", 0.6589, 0.048, 0.4226], ["Al", 0.043, 0.4162, 0.0], ["O", 0.783, 0.5214, 0.2488], ["O", 0.2325, 0.5107, 0.7567], ["Al", 0.6636, 0.5993, 0.5493], ["O", 0.8899, 0.4214, 0.0429], ["O", 0.0621, 0.5885, 0.6289], ["O", 0.137, 0.346, 0.0909], ["O", 0.8883, 0.9435, 0.1563], ["O", 0.9302, 0.6877, 0.1674], ["O", 0.869, 0.0088, 0.7277], ["O", 0.8932, 0.7819, 0.6138], ["O", 0.1293, 0.7874, 0.0507], ["Al", 0.9377, 0.6527, 0.5576], ["Al", 0.5739, 0.3912, 0.7803], ["O", 0.5521, 0.1891, 0.2015], ["Al", 0.1755, 0.6374, 0.0739], ["Al", 0.4568, 0.7126, 0.5256], ["O", 0.1543, 0.7498, 0.8002], ["Al", 0.7785, 0.2865, 0.5958], ["O", 0.0749, 0.5675, 0.9805], ["O", 0.2179, 0.0126, 0.3879], ["O", 0.4144, 0.8707, 0.4929], ["Al", 0.1859, 0.6456, 0.5489], ["O", 0.7887, 0.324, 0.4427], ["O", 0.538, 0.6967, 0.9107], ["Ti", 0.0969, 0.5657, 0.7978], ["Al", 0.2346, 0.7913, 0.9292], ["Al", 0.8376, 0.716, 0.8912], ["O", 0.6338, 0.4967, 0.4234], ["O", 0.9941, 0.9823, 0.4668], ["Al", 0.4301, 0.9286, 0.6376], ["O", 0.6, 0.6595, 0.2017], ["O", 0.5598, 0.8829, 0.3178]]}, "structure_after_r2scan": {"lattice_angstrom": [[11.392, 0.038, 0.29], [0.038, 11.275, -0.046], [0.29, -0.046, 11.337]], "sites_fractional": [["O", 0.6198, 0.7305, 0.4828], ["O", 0.0633, 0.1857, 0.7016], ["O", 0.8852, 0.8378, 0.9725], ["O", 0.4859, 0.0905, 0.9897], ["O", 0.5037, 0.4189, 0.2408], ["O", 0.6695, 0.0263, 0.1622], ["O", 0.0305, 0.8588, 0.2849], ["Al", 0.086, 0.5319, 0.3354], ["O", 0.5159, 0.2829, 0.446], ["O", 0.6894, 0.9231, 0.5926], ["O", 0.6826, 0.6128, 0.7046], ["O", 0.8124, 0.8521, 0.3622], ["O", 0.3217, 0.6533, 0.609], ["O", 0.4939, 0.2611, 0.8145], ["Al", 0.8028, 0.8754, 0.6796], ["O", 0.1088, 0.2259, 0.4357], ["Al", 0.9803, 0.0603, 0.6101], ["Al", 0.7786, 0.3425, 0.9553], ["Ti", 0.95, 0.2466, 0.4038], ["Al", 0.6361, 0.0702, 0.5804], ["O", 0.902, 0.6058, 0.8006], ["Al", 0.3727, 0.5182, 0.6805], ["Al", 0.3895, 0.1998, 0.9282], ["Al", 0.6189, 0.1277, 0.0558], ["Al", 0.5253, 0.3779, 0.0886], ["Ti", 0.516, 0.8102, 0.184], ["Al", 0.7944, 0.5093, 0.7436], ["O", 0.4335, 0.6341, 0.3781], ["O", 0.407, 0.3673, 0.629], ["Al", 0.623, 0.658, 0.0419], ["Al", 0.1673, 0.8519, 0.6823], ["Al", 0.3018, 0.6627, 0.2964], ["O", 0.6455, 0.3809, 0.6361], ["O", 0.7693, 0.6254, 0.0003], ["Al", 0.6006, 0.7343, 0.7748], ["Ti", 0.456, 0.2666, 0.3078], ["Al", 0.5756, 0.0499, 0.2942], ["O", 0.2572, 0.807, 0.3404], ["O", 0.2886, 0.9447, 0.7091], ["O", 0.1418, 0.7915, 0.5419], ["Al", 0.8496, 0.5626, 0.1154], ["O", 0.5344, 0.5194, 0.03], ["Al", 0.4019, 0.2141, 0.6852], ["O", 0.2912, 0.6468, 0.966], ["Ti", 0.2501, 0.1627, 0.4275], ["O", 0.7337, 0.8077, 0.8066], ["Al", 0.7826, 0.1078, 0.8117], ["O", 0.873, 0.3833, 0.6792], ["O", 0.4904, 0.0743, 0.6418], ["O", 0.2838, 0.1621, 0.5847], ["Al", 0.813, 0.4639, 0.387], ["Al", 0.5363, 0.4084, 0.5313], ["O", 0.2118, 0.5617, 0.4141], ["Al", 0.2559, 0.2685, 0.1249], ["Al", 0.3646, 0.0042, 0.0534], ["O", 0.0426, 0.3993, 0.8421], ["O", 0.9918, 0.6505, 0.4], ["O", 0.7053, 0.4282, 0.8513], ["O", 0.9196, 0.136, 0.3016], ["Al", 0.9177, 0.9791, 0.3184], ["O", 0.859, 0.2358, 0.863], ["O", 0.2975, 0.1711, 0.8056], ["Al", 0.9728, 0.2952, 0.7584], ["Al", 0.9192, 0.748, 0.3091], ["O", 0.3952, 0.7075, 0.1664], ["O", 0.3896, 0.3218, 0.0418], ["O", 0.9797, 0.4191, 0.3559], ["O", 0.5068, 0.5596, 0.5839], ["Al", 0.6718, 0.8737, 0.437], ["Al", 0.1218, 0.8832, 0.411], ["O", 0.9, 0.1832, 0.5535], ["O", 0.4251, 0.0883, 0.366], ["O", 0.4582, 0.5045, 0.8086], ["O", 0.089, 0.9815, 0.6824], ["O", 0.728, 0.0533, 0.9494], ["Al", 0.7632, 0.9357, 0.0613], ["O", 0.1759, 0.5905, 0.2114], ["O", 0.4058, 0.9454, 0.1899], ["Al", 0.9803, 0.8319, 0.0941], ["O", 0.8184, 0.5582, 0.5217], ["Al", 0.4332, 0.5887, 0.9377], ["O", 0.4962, 0.7941, 0.6867], ["O", 0.6391, 0.8241, 0.0666], ["Al", 0.3605, 0.9335, 0.3592], ["O", 0.7075, 0.1651, 0.682], ["O", 0.6513, 0.2877, 0.0322], ["O", 0.2741, 0.1322, 0.0514], ["Al", 0.1975, 0.0949, 0.7116], ["O", 0.3286, 0.9025, 0.9503], ["Al", 0.5554, 0.557, 0.3057], ["O", 0.293, 0.2652, 0.2804], ["O", 0.6582, 0.0504, 0.4251], ["Al", 0.0396, 0.4112, 0.9972], ["O", 0.7934, 0.5201, 0.2496], ["O", 0.2294, 0.5107, 0.7586], ["Al", 0.6645, 0.5989, 0.5477], ["O", 0.8842, 0.4197, 0.0381], ["O", 0.0635, 0.5835, 0.6243], ["O", 0.1326, 0.3457, 0.0896], ["O", 0.8883, 0.947, 0.1565], ["O", 0.9301, 0.6912, 0.1625], ["O", 0.8677, 0.0081, 0.7238], ["O", 0.8956, 0.7782, 0.6115], ["O", 0.1246, 0.7894, 0.0449], ["Al", 0.9409, 0.6477, 0.5541], ["Al", 0.5701, 0.3915, 0.7819], ["O", 0.5472, 0.1895, 0.2018], ["Al", 0.166, 0.6381, 0.0685], ["Al", 0.4567, 0.7112, 0.5251], ["O", 0.1508, 0.7489, 0.8002], ["Al", 0.7788, 0.2871, 0.5969], ["O", 0.0682, 0.5651, 0.98], ["O", 0.2185, 0.0094, 0.3977], ["O", 0.4113, 0.8689, 0.4983], ["Al", 0.1895, 0.6418, 0.5436], ["O", 0.7933, 0.3212, 0.4431], ["O", 0.5398, 0.6994, 0.9139], ["Ti", 0.0912, 0.5655, 0.7949], ["Al", 0.2345, 0.7937, 0.9238], ["Al", 0.8347, 0.7214, 0.8885], ["O", 0.6371, 0.4939, 0.4221], ["O", 0.9934, 0.9802, 0.467], ["Al", 0.427, 0.9274, 0.6427], ["O", 0.6102, 0.6579, 0.2012], ["O", 0.5604, 0.8858, 0.3222]]}, "run_times": ["r²SCAN and HSE06 on the channel's crystal in our DFT code (8 atoms): 8 s on 16 vCPUs (Intel Xeon).", "melt and quench of the insulator on the channel with PET-MAD, 10 runs (292 atoms): 1,363 to 2,437 s each on 16 vCPUs (AMD EPYC).", "r²SCAN relaxation of the stack in our DFT code, 10 runs (388 atoms): 156 to 417 s each on 16 vCPUs (AMD EPYC, Intel Xeon).", "melt, quench and vibrations of the glass with PET-MAD, on its energy's gradient, 6 runs (125 atoms): 5,654 to 5,824 s each on 4 vCPUs (AMD EPYC).", "r²SCAN relaxation of the glass in our DFT code, 6 runs (125 atoms): 121 to 263 s each on 16 vCPUs (AMD EPYC, Intel Xeon).", "levels of the glass in our DFT code, once with HSE06 and twice with dielectric-dependent PBE0, 6 runs (125 atoms): 168 to 220 s each on 16 vCPUs (AMD EPYC)."]}